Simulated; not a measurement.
{"formula": "Co2Ta9S6", "space_group": "P-62m", "property": "electric field gradients and quadrupole couplings", "method": {"name": "r²SCAN", "program": "dft", "known_error": "In our tests on 74 crystals, none a known magnet or with a U, 83 quadrupole couplings lay typically 10% from the measured ones, but small ones can be far off, and in four salts with nearly degenerate d orbitals Fe's Mössbauer splittings were mostly 1.6 to 3 times too large."}, "notes": ["The gradients are for atoms at rest. Vzz is the tensor's principal value of largest size. A coupling is the size of eQVzz/h, for the isotope's tabulated quadrupole moment Q (Stone, IAEA, INDC(NDS)-0833, 2021). A site's number counts its element's sites in the structure's order.", "Spin–orbit coupling is left out, which can move the gradients at and beside Ta. In our tests it moved some heavy elements' by next to nothing, and Bi's in Bi₂Se₃ by over half.", "The gradients are those of the magnetic state, whose order, uneven filling of the orbitals or slight distortion can give a site a gradient or an asymmetry that the structure's symmetry forbids. Where it makes a site's atoms differ, the largest is given. An NQR line leaves out the hyperfine field of that order, which would split it.", "The remaining notes are on the crystal's structure and ground state.", "r²SCAN can give a metal moments that are too large, or that the real one lacks, and can choose the wrong order."], "caution": "Some of these results are doubtful; see the notes after them.", "values": {"sites": {"Co": {"Vzz_1e21_V_per_m2": 4.47, "asymmetry": 0.0, "Vzz_axis": "along c", "isotope": "59Co", "quadrupole_coupling_size_MHz": 45.4, "highest_NQR_line_MHz": 9.74}, "Ta1": {"Vzz_1e21_V_per_m2": -8.24, "asymmetry": 0.68, "isotope": "181Ta", "quadrupole_coupling_size_MHz": 632, "highest_NQR_line_MHz": 129}, "Ta2": {"Vzz_1e21_V_per_m2": -10.8, "asymmetry": 0.13, "isotope": "181Ta", "quadrupole_coupling_size_MHz": 825, "highest_NQR_line_MHz": 176}, "Ta3": {"Vzz_1e21_V_per_m2": -12.3, "asymmetry": 0.4, "isotope": "181Ta", "quadrupole_coupling_size_MHz": 942, "highest_NQR_line_MHz": 199}, "S1": {"Vzz_1e21_V_per_m2": 1.83, "asymmetry": 0.92, "isotope": "33S", "quadrupole_coupling_size_MHz": 3.08, "highest_NQR_line_MHz": 1.74}, "S2": {"Vzz_1e21_V_per_m2": 1.69, "asymmetry": 0.63, "isotope": "33S", "quadrupole_coupling_size_MHz": 2.84, "highest_NQR_line_MHz": 1.51}, "S3": {"Vzz_1e21_V_per_m2": -1.09, "asymmetry": 0.32, "isotope": "33S", "quadrupole_coupling_size_MHz": 1.82, "highest_NQR_line_MHz": 0.926}}}, "structure": {"cell": {"a": 10.294, "c": 6.602}, "sites": [["Co", "4h", "1/3", "2/3", 0.2244], ["Ta", "6i", 0.4566, 0, 0.2513], ["Ta", "6j", 0.1927, 0.7387, 0], ["Ta", "6k", 0.2102, 0.7398, 0.5], ["S", "3f", 0.2737, 0, 0], ["S", "3g", 0.2741, 0, 0.5], ["S", "6i", 0.703, 0, 0.2602]], "relaxed_in": "r²SCAN", "starting_structure": "a measured one from the Crystallography Open Database"}, "ground_state": {"method": "r²SCAN", "program": "dft", "energy_above_hull_meV_per_atom": 0, "magnetic_order": "antiferromagnetic"}, "notes_on_the_results": {"notes": ["By Löwdin's projections, Co's d orbitals hold 7.78 electrons, and dxy + dx²−y² − (dxz + dyz)/2 − dz² is +0.11, with z along the axis of Vzz. These counts move charge from anions to cations, so they compare only between sites with like neighbours, and to about 0.03 electron. A positive imbalance makes Vzz more positive, but uneven p orbitals, which aren't counted, often outweigh it.", "At Ta1, Ta2, Ta3, S1, S2 and S3, a coarser mesh of k-points may change the gradient by up to a quarter, or by 0.04 × 10²¹ V/m² where it is small.", "Where the asymmetry is near 1, Vzz's sign and axis say little."]}, "run_times": {"this_property": ["r²SCAN single point with electric field gradients, 2 runs (34 atoms, spin-polarised): 3.0 min (112 k-points) and 6.8 min (200 k-points) on 16 vCPUs (AMD EPYC).", "r²SCAN single point (34 atoms, 200 k-points, spin-polarised): 4.9 min on 16 vCPUs (AMD EPYC).", "Together these used 3.9 vCPU-hours."]}}